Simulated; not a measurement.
{"formula": "LuTiO3", "space_group": "Pnma", "property": "phonon spectrum", "method": {"name": "harmonic phonons by finite displacements in r²SCAN+U", "program": "The DFT code for the forces and phonopy 4.13 for the interpolation, with our own scripts for the force constants and sums", "known_error": "In our tests of r²SCAN on magnetic insulators, mostly with a U, the highest optical frequency at Γ, without any longitudinal shift, was typically 1% from the measured one and at worst 35% (17 crystals), and the entropy, which lacks the spins' part, up to 22% too low (4)."}, "notes": ["The force constants are from frozen waves at 8 distinct wavevectors, on a superlattice that is at least 10 Å across.", "The LO–TO splitting is from Born charges and ε∞ found by perturbation theory with PBEsol+U, on the crystal as relaxed in PBEsol+U, with a U of 4 eV on Ti, so the longitudinal modes and the highest frequency are less sure than the rest.", "The optical frequencies at Γ are without the shift of the longitudinal modes.", "The sums over the modes are given whether or not the crystal survives to each temperature, and leave out anharmonicity, thermal expansion and the spins' part.", "An instability between the calculated wavevectors could be missed, as could a weak one to a uniform strain.", "The Debye temperature is that of a Debye spectrum with the same mean frequency, and can lie far from the usual one, which rests on the sound waves.", "The dispersion's lines are in the reciprocal axes of the conventional cell, and run from Γ up to the wave that doubles the primitive cell. A point with * is interpolated, which is least sure for the lowest branches, and can make a real mode imaginary. At ζ = 0 the longitudinal modes have their shift for that direction.", "Wavevectors q are in the reciprocal axes of the conventional cell.", "The remaining notes are on the crystal's structure and ground state.", "r²SCAN+U can choose the wrong magnetic order, or give one to a crystal that really has none.", "A U can give moments to a compound with one d electron that really has none, as it does the metal SrVO₃, and VO₂, whose ions really pair."], "values": {"has_imaginary_modes": false, "highest_frequency_cm-1": 689, "optical_frequencies_at_gamma_cm-1": [78, 100, 101, 104, 106, 108, 115, 120, 132, 161, 162, 179, 198, 206, 220, 225, 263, 268, 273, 285, 304, 306, 311, 311, 315, 322, 326, 329, 343, 345, 351, 357, 357, 379, 390, 395, 418, 442, 443, 459, 460, 473, 478, 489, 495, 507, 516, 524, 529, 532, 534, 546, 556, 564, 622, 627, 642], "highest_longitudinal_frequency_at_gamma_cm-1": 689, "frequencies_at_zone_boundary_cm-1": {"q = (0, 1/2, 0)": [61, 61, 71, 71, 82, 82, 101, 101, 108, 108, 136, 136, 163, 163, 191, 191, 227, 227, 263, 263, 269, 269, 277, 277, 304, 304, 316, 316, 329, 329, 339, 339, 366, 366, 377, 377, 377, 377, 418, 418, 433, 433, 462, 462, 482, 482, 500, 500, 515, 515, 531, 531, 541, 541, 550, 550, 638, 638, 638, 638], "q = (1/2, 1/2, 0)": [67, 67, 67, 67, 93, 93, 93, 93, 127, 127, 127, 127, 193, 193, 193, 193, 253, 253, 253, 253, 270, 270, 270, 270, 289, 289, 289, 289, 333, 333, 333, 333, 370, 370, 370, 370, 383, 383, 383, 383, 425, 425, 425, 425, 487, 487, 487, 487, 524, 524, 524, 524, 554, 554, 554, 554, 649, 649, 649, 649], "q = (0, 0, 1/2)": [70, 70, 81, 81, 86, 86, 90, 90, 113, 113, 143, 143, 152, 152, 227, 227, 230, 230, 248, 248, 251, 251, 286, 286, 299, 299, 303, 303, 314, 314, 328, 328, 334, 334, 376, 376, 392, 392, 400, 400, 437, 437, 440, 440, 479, 479, 505, 505, 509, 509, 523, 523, 546, 546, 569, 569, 649, 649, 654, 654], "q = (1/2, 0, 1/2)": [71, 71, 84, 84, 89, 89, 97, 97, 114, 114, 153, 153, 174, 174, 202, 202, 216, 216, 238, 238, 244, 244, 276, 276, 277, 277, 313, 313, 325, 325, 331, 331, 361, 361, 366, 366, 425, 425, 430, 430, 430, 430, 444, 444, 459, 459, 495, 495, 527, 527, 528, 528, 539, 539, 579, 579, 623, 623, 638, 638], "q = (1/2, 0, 0)": [71, 71, 76, 76, 91, 91, 105, 105, 121, 121, 132, 132, 138, 138, 213, 213, 231, 231, 259, 259, 261, 261, 268, 268, 284, 284, 302, 302, 311, 311, 323, 323, 352, 352, 365, 365, 409, 409, 410, 410, 440, 440, 443, 443, 461, 461, 505, 505, 518, 518, 530, 530, 550, 550, 561, 561, 642, 642, 647, 647], "q = (0, 1/2, 1/2)": [73, 73, 81, 81, 94, 94, 98, 98, 106, 106, 117, 117, 199, 199, 212, 212, 228, 228, 246, 246, 263, 263, 272, 272, 292, 292, 298, 298, 342, 342, 344, 344, 358, 358, 378, 378, 387, 387, 400, 400, 403, 403, 442, 442, 473, 473, 478, 478, 521, 521, 528, 528, 542, 542, 575, 575, 648, 648, 655, 655], "q = (1/2, 1/2, 1/2)": [83, 83, 83, 83, 89, 89, 89, 89, 125, 125, 125, 125, 205, 205, 205, 205, 225, 225, 225, 225, 252, 252, 252, 252, 305, 305, 305, 305, 332, 332, 332, 332, 388, 388, 388, 388, 404, 404, 404, 404, 433, 433, 433, 433, 476, 476, 476, 476, 521, 521, 521, 521, 558, 558, 558, 558, 637, 637, 637, 637]}, "dispersion_cm-1": {"(ζ, 0, 0)": {"ζ = 0": [0, 0, 0, 78, 100, 103, 104, 106, 108, 115, 120, 132, 161, 162, 179, 198, 220, 221, 225, 268, 270, 273, 285, 305, 306, 311, 311, 315, 322, 326, 329, 343, 345, 355, 357, 357, 390, 395, 418, 435, 442, 443, 459, 460, 478, 489, 495, 501, 507, 516, 529, 532, 534, 546, 556, 564, 622, 627, 642, 674], "ζ = 1/4*": [43, 48, 79, 88, 89, 96, 96, 105, 105, 119, 119, 132, 150, 162, 197, 203, 218, 224, 233, 252, 264, 280, 289, 292, 294, 300, 302, 312, 314, 320, 321, 336, 343, 354, 360, 367, 396, 407, 412, 419, 441, 444, 449, 455, 464, 480, 490, 511, 511, 521, 531, 532, 534, 544, 561, 565, 631, 633, 644, 665], "ζ = 1/2": [71, 71, 76, 76, 91, 91, 105, 105, 121, 121, 132, 132, 138, 138, 213, 213, 231, 231, 259, 259, 261, 261, 268, 268, 284, 284, 302, 302, 311, 311, 323, 323, 352, 352, 365, 365, 409, 409, 410, 410, 440, 440, 443, 443, 461, 461, 505, 505, 518, 518, 530, 530, 550, 550, 561, 561, 642, 642, 647, 647]}, "(0, ζ, 0)": {"ζ = 0": [0, 0, 0, 78, 100, 101, 104, 106, 108, 115, 120, 161, 162, 174, 179, 199, 206, 220, 225, 263, 268, 273, 285, 304, 306, 311, 315, 322, 326, 329, 334, 345, 351, 351, 357, 357, 379, 395, 418, 442, 443, 459, 460, 473, 477, 478, 489, 495, 508, 524, 529, 532, 534, 546, 556, 564, 622, 627, 638, 642], "ζ = 1/4*": [30, 37, 55, 80, 88, 98, 98, 101, 111, 113, 121, 152, 161, 173, 181, 198, 205, 241, 242, 253, 268, 272, 280, 300, 303, 309, 318, 321, 327, 330, 333, 335, 354, 356, 368, 372, 376, 402, 414, 416, 435, 458, 465, 468, 468, 492, 493, 497, 507, 522, 529, 531, 533, 550, 553, 556, 629, 632, 639, 642], "ζ = 1/2": [61, 61, 71, 71, 82, 82, 101, 101, 108, 108, 136, 136, 163, 163, 191, 191, 227, 227, 263, 263, 269, 269, 277, 277, 304, 304, 316, 316, 329, 329, 339, 339, 366, 366, 377, 377, 377, 377, 418, 418, 433, 433, 462, 462, 482, 482, 500, 500, 515, 515, 531, 531, 541, 541, 550, 550, 638, 638, 638, 638]}, "(0, 0, ζ)": {"ζ = 0": [0, 0, 0, 78, 100, 101, 104, 106, 108, 116, 120, 132, 161, 162, 198, 206, 209, 220, 225, 263, 268, 273, 285, 304, 311, 311, 315, 316, 322, 329, 341, 343, 348, 351, 357, 357, 379, 390, 395, 422, 443, 459, 460, 473, 478, 489, 495, 507, 516, 520, 524, 529, 533, 534, 546, 564, 622, 627, 642, 689], "ζ = 1/4*": [40, 44, 83, 83, 91, 91, 94, 105, 109, 111, 116, 139, 155, 178, 194, 213, 214, 216, 244, 256, 265, 273, 284, 288, 294, 302, 308, 313, 326, 330, 335, 338, 344, 350, 352, 372, 379, 390, 407, 412, 432, 444, 454, 468, 472, 473, 501, 504, 511, 516, 526, 527, 535, 550, 554, 566, 634, 636, 646, 678], "ζ = 1/2": [70, 70, 81, 81, 86, 86, 90, 90, 113, 113, 143, 143, 152, 152, 227, 227, 230, 230, 248, 248, 251, 251, 286, 286, 299, 299, 303, 303, 314, 314, 328, 328, 334, 334, 376, 376, 392, 392, 400, 400, 437, 437, 440, 440, 479, 479, 505, 505, 509, 509, 523, 523, 546, 546, 569, 569, 649, 649, 654, 654]}}, "density_of_states": {"bin_width_cm-1": 40, "percent_of_modes": [0, 4, 12, 4, 4, 6, 8, 9, 8, 7, 8, 6, 6, 9, 2, 2, 5, 0]}, "mean_frequency_cm-1": 335, "mean_frequency_by_element_cm-1": {"Lu": 122, "Ti": 310, "O": 414}, "debye_temperature_of_the_mean_frequency_K": 642, "widest_gap_cm-1": 43, "branch_groups": [{"branches": 56, "range_cm-1": [0, 579], "kinetic_energy_percent": {"O": 58, "Lu": 21, "Ti": 21}}, {"branches": 4, "range_cm-1": [622, 689], "kinetic_energy_percent": {"O": 92}}], "zero_point_energy_meV_per_atom": 62.3, "vibrational_free_energy_meV_per_atom": {"50 K": 62, "100 K": 60, "200 K": 51, "298 K": 34, "600 K": -56, "1000 K": -231}, "vibrational_entropy_J_per_K_mol_atoms": {"50 K": 1.5, "100 K": 5.2, "200 K": 13.2, "298 K": 20.3, "600 K": 35.6, "1000 K": 47.8}, "isochoric_heat_capacity_J_per_K_mol_atoms": {"50 K": 3.2, "100 K": 7.9, "200 K": 15.7, "298 K": 19.6, "600 K": 23.4, "1000 K": 24.4}, "isochoric_specific_heat_at_298_K_J_per_g_K": 0.362, "mean_on_site_force_constant_N_per_m": {"Lu": 215, "Ti": 306, "O": 180}, "rms_displacement_along_one_axis_at_298_K_Å": {"Lu": 0.071, "Ti": 0.06, "O": 0.08}, "rms_displacement_along_one_axis_at_0_K_Å": {"Lu": 0.031, "Ti": 0.037, "O": 0.055}, "rms_displacement_by_axis_at_298_K_Å": {"Lu": {"a": 0.062, "b": 0.079, "c": 0.071}, "Ti": {"a": 0.059, "b": 0.062, "c": 0.06}, "O": {"a": 0.077, "b": 0.085, "c": 0.077}}}, "structure": {"cell": {"a": 5.66, "b": 7.578, "c": 5.261}, "sites": [["Lu", "4c", 0.0759, 0.25, 0.4753], ["Ti", "4a", 0, 0, 0], ["O", "4c", 0.4475, 0.25, 0.6358], ["O", "8d", 0.1865, 0.5633, 0.6878]], "relaxed_in": "r²SCAN+U (U = 1.4 eV on Ti)", "starting_structure": "a calculated one from the Open Quantum Materials Database"}, "ground_state": {"method": "r²SCAN+U", "program": "dft", "energy_above_hull_meV_per_atom": 0, "magnetic_order": "ferromagnetic"}, "notes_on_the_results": {"notes": ["The zone's boundary is listed only where a wave doubles the cell. The softest mode there has 75% of its kinetic energy on Lu, 14% on O and 11% on Ti, and moves the atoms mostly along c. Lu moves furthest.", "The forces are those of its calculated ferromagnetic order at 0 K."]}, "run_times": {"this_property": ["r²SCAN+U single point, 81 runs (spin-polarised): from 21 s (20 atoms, 128 k-points) to 4.2 min (40 atoms, 64 k-points) on 16 vCPUs (AMD EPYC), summing to 3.1 h.", "PBEsol+U single point, 5 runs (20 atoms, spin-polarised): from 7 s (24 k-points, light settings) to 88 s (180 k-points) on 4 vCPUs, summing to 2.6 min.", "PBEsol+U search for the lowest filling of the orbitals, 2 runs (20 atoms, 18 k-points, spin-polarised, light settings): 16 s to 2.1 min each on 4 vCPUs (Intel Xeon 6975P-C).", "PBEsol+U relaxation (20 atoms, 54 k-points, spin-polarised, 6 steps): 33 s on 4 vCPUs (AMD EPYC 9R45).", "PBEsol+U single point with band energies, 2 runs (20 atoms, 180 k-points, spin-polarised): 45 s (bands at 74 k-points) and 74 s (bands at 32 k-points) on 4 vCPUs (Intel Xeon).", "PBEsol+U DFPT permittivity and Born charges with their ground state (20 atoms, 72 k-points, 288-point k-mesh for the field's response in a reduced basis, spin-polarised): 3.7 min on 16 vCPUs (AMD EPYC).", "phonopy, phonon spectrum and thermal properties from given force constants (20 atoms): 4 s on 4 vCPUs (AMD EPYC).", "phonopy, phonon density of states from given force constants (20 atoms): 2 s on 4 vCPUs (AMD EPYC).", "phonopy, phonon dispersion from given force constants (20 atoms): 2 s on 4 vCPUs (AMD EPYC).", "Together these used 51 vCPU-hours."]}}